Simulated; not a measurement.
{"formula": "KDyS2", "space_group": "R-3m", "property": "point defect", "of": {"defect": "K on Dy's site"}, "method": {"name": "HSE06 supercell at one k-point, with the atoms held where r²SCAN+rVV10 left them after a search in PBEsol, and corrected for its size", "program": "VASP 6.6.1, with our DFT code for the band gap and the permittivities, and pydefect 0.10.1 for the correction", "known_error": "This sort of defect wasn't checked systematically, but donors' levels deeper than 0.1 eV were 0.3 eV from measured ones on average, and anion vacancies' 0.5 eV; it binds localised holes less deeply than our study in r²SCAN, by up to 2 eV in the widest gaps."}, "notes": ["Charges from 0 to −2 were calculated, in a supercell of 48 atoms whose images lie 11.1 Å apart. There, at one mean-value k-point, away from Γ, VASP relaxed nine defect structures with PBEsol, and then, with r²SCAN+rVV10, the best at each charge that the defect held. A relaxation stops, often at its first step in the second functional, once it is predicted to gain under 4 meV more in the first or 8 meV in the second, and that gain is counted. One that runs out of steps may have up to 50 meV left. The size correction (after Kumagai and Oba) uses a static permittivity of 6.9 to 13.2 by axis.", "This K has no valence electron left to give once the defect's charge is −2, so at 0 the further holes are on the host's atoms. Only the nearest neighbours are listed, so longer bonds may be left out.", "The remaining notes are on the crystal's structure and ground state.", "Dy is calculated as trivalent, with its 4f electrons held in the core, so their moment and levels are left out. Its PAW file is pslibrary's, regenerated with an added f projector that was set by agreement with VASP.", "The gap in r²SCAN+rVV10 is usually too narrow, but the 4f levels that are left out, above all Pr's and Tb's, can really lie inside a wide gap, and make the real one narrower still."], "caution": "Some of these results are doubtful; see the notes after them.", "values": {"host_band_gap_eV": 3.22, "stable_charges": null, "transition_levels": [{"charges": "0/-1", "above_valence_band_eV": null, "below_conduction_band_eV": null}, {"charges": "-1/-2", "above_valence_band_eV": null, "below_conduction_band_eV": null}]}, "structure": {"cell": {"a": 4.016, "c": 21.791}, "sites": [["K", "3a", 0, 0, 0], ["Dy", "3b", 0, 0, 0.5], ["S", "6c", 0, 0, 0.2347]], "relaxed_in": "r²SCAN+rVV10", "starting_structure": "a measured one from the Crystallography Open Database"}, "ground_state": {"method": "r²SCAN+rVV10", "program": "our DFT code", "energy_above_hull_meV_per_atom": 0, "magnetic_order_without_4f_moments": "none"}, "notes_on_the_results": {"notes": ["VASP then ran HSE06 on three of the defect's structures and on the perfect cell, with the atoms held. Those are the states that were stable in r²SCAN or might become so, and the hybrid hasn't tested any other charge. The valence-band top is the perfect cell's highest level, moved by r²SCAN's step from its k-point to the true top, and the gap of 3.2 eV is HSE06's by our DFT code. The 4f electrons of Dy are held in the core, so any band edge, level or trapping that they would bring is left out.", "As the Fermi level rises through the gap, the defect's charge seems to go from 0 to −1, then −2. (0/−1) isn't settled: at a charge of −1, the study in r²SCAN, with self-interaction taken out, traps its hole, and the hybrid binds it less than that study does, and by under 0.6 eV if at all, on a structure from that study. The charge of 0 may not be stable at all, since the state at a charge of −1 may lie lower. (−1/−2) isn't settled: at a charge of −1, the study in r²SCAN, with self-interaction taken out, traps its hole, and the hybrid binds it less than that study does, and by under 0.6 eV if at all, on a structure from that study. Whatever that state's energy, the charges 0 and −2 cross 0.46 eV above the valence-band top and 2.76 eV below the conduction-band bottom. No positive state was found to be stable in the gap.", "Counting from the valence-band top, the study from r²SCAN+rVV10's energies, in the same gap, has (0/−1) not settled; (−1/−2) at 0.95 eV. That study's energy at a charge of −1 isn't plain r²SCAN's, whose self-interaction tends to spread a carrier. The trapped hole's energy is taken from its orbital, as calculated in the same structure without that carrier.", "At a charge of −2, it has 6 S at 3.01 Å, where Dy had 6 S at 2.75 Å. At a charge of 0, it has 6 S at 2.80 to 3.03 Å, where Dy had 6 S at 2.75 Å, and lies 0.5 Å off the site, and 2 S atoms have moved 0.8 Å off their sites, and two S have formed a bond of 2.18 Å.", "With self-interaction taken out, the study in r²SCAN traps a hole 0.95 eV from the valence-band top, at a charge of −1. Methods can differ by half an eV or more on such a carrier, even on one structure.", "No run was made at a positive charge, since the search stops where PBEsol shows no level of the defect's own for more holes, so such a state isn't ruled out.", "These further numbers aren't settled. A state at a charge of −1 isn't counted, since a carrier is bound less than in r²SCAN with its self-interaction taken out. If it is counted, then by HSE06's own states, at 0, −1 and −2, (0/−1) lies 0.43 eV above the valence-band top, and (−1/−2) lies 0.49 eV above the valence-band top. The energy of so spread a hole depends on the cell. At its one k-point, the perfect crystal's highest filled level lies 0.20 eV below the valence-band top, and the hole gains up to 0.11 eV by exchange with itself.", "HSE06 often makes so wide a gap too narrow, by a few tenths of an eV or, in the widest, by over 2 eV, so levels may lie further from one edge or both than is given, and one just inside the true gap may be missed.", "The remaining notes are on the crystal's structure and ground state.", "Learned potentials relaxed some other structures of this formula and put them higher, and DFT didn't calculate them, so one may still be lower."]}, "run_times": {"this_property": ["Our DFT code, r²SCAN single point, 2 runs (4 atoms): 6 s (108 k-points) and 8 s (400 k-points) on 4 vCPUs (AMD EPYC).", "Our DFT code, r²SCAN single point with band energies, 3 runs (4 atoms): from 6 s (108 k-points, bands at 8 k-points) to 8 s (108 k-points, bands at 68 k-points) on 4 vCPUs (AMD EPYC), summing to 20 s.", "Our DFT code, HSE06 single point (4 atoms, 108 k-points): 11 s on 16 vCPUs (AMD EPYC).", "Our DFT code, r²SCAN DFPT Γ-point phonons, permittivity and Born charges with their ground state (4 atoms, 108 k-points, 256-point k-mesh for the field's response in a reduced basis, 400-point k-mesh for the sum of the electric susceptibility): 2.8 min on 4 vCPUs (AMD EPYC).", "pydefect, finite-size charge corrections, 15 runs: 2 to 3 s each on 4 vCPUs (AMD EPYC), summing to 34 s.", "Its runs, timed or not, include those on the perfect crystal, and the semilocal search for the defect's structures."]}}